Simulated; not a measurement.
{"formula": "CuZnIrO4", "space_group": "Imma", "property": "orbital make-up of the electronic states", "method": {"name": "r²SCAN+U (U = 3 eV on Cu), with Löwdin's projections of the states", "program": "our DFT code", "known_error": "In our tests on eleven compounds of Cr to Ni, VASP's U, which acts on other orbitals than our DFT code's, gave the d states 1 to 9 points more of the valence edge, in one made the lowest empty state another band's, and moved the d states' centre up by up to 0.4 eV and the anion's p down by up to 0.6 in the five where those were compared, while another choice of orbitals often changes a share by 10 to 60% of itself."}, "notes": ["Our DFT code projects the states on free atoms' orbitals, made orthogonal by Löwdin's method, and our own script averages over energy, so counts and shares are approximate.", "A shell's centre is the mean energy of the middle 80% of its filled states, over all its element's atoms, and its marks are the means around their 10% and 90% points. Its count includes its share of the bonds, so a formally empty shell has one too.", "What a shell has below the lowest energy that is counted, as in the 2s bands of N, O and F, is left out, so its count can be short.", "In our tests against measurement (in arXiv:1505.05245 and arXiv:2007.11150), r²SCAN put the d states of Zn and Cd 1.6 to 3.2 eV too high.", "Energies are from the Fermi level, and states are counted down to −12 eV, or −17 for Zn 3d. A shell may have gaps between its marks, so its centre is a mean and needn't be a level. Weight in a distant band can pull a mark far out, and the centre too.", "The U lowers the filled states of the shell that it acts on and raises the empty ones, so these figures depend on its size.", "Densities of states are of both spins, and are converged to about 5%, except beside narrow peaks and in dips. Those at the Fermi level are averaged over about 0.1 eV, so beside a steep edge they take in its tail.", "The rest of the states lies in shells that aren't named, such as most elements' outer s, or in no orbital, as between the atoms. Most metals' empty p shells aren't projected on, so their neighbours' counts and shares take in part of that weight.", "These states are calculated without spin–orbit coupling, which would split Ir 5d.", "The remaining notes are on the crystal's structure and ground state.", "The ground state's band edges weren't searched for again with spin–orbit coupling, so its gap with that may be too wide. The ground state's two gaps alone don't show whether spin–orbit coupling has inverted the bands.", "The magnetic orders were compared without spin–orbit coupling, which is strong on Ir, and can change which is lowest.", "r²SCAN+U can choose the wrong magnetic order, or give one to a crystal that really has none."], "caution": "The crystal's structure or ground state is in some doubt; see the notes after the results.", "values": {"filled_shells": {"Cu 3d": {"electrons_per_atom": 9.3, "centre_eV": -3.99, "lower_mark_eV": -6.4, "upper_mark_eV": -2.1}, "Zn 3d": {"electrons_per_atom": 9.9, "centre_eV": -5.96, "lower_mark_eV": -7.2, "upper_mark_eV": -4.1}, "Ir 5d": {"electrons_per_atom": 6.7, "centre_eV": -3.32, "lower_mark_eV": -7.4, "upper_mark_eV": -0.4}, "O 2p": {"electrons_per_atom": 5.1, "centre_eV": -4.69, "lower_mark_eV": -7.4, "upper_mark_eV": -1.6}}, "states_at_the_fermi_level_per_eV_per_atom": 0.093, "mean_states_per_eV_per_atom_in_ranges_from_the_fermi_level": {"−1.5 to 0 eV": 0.52, "−0.3 to 0 eV": 0.35, "0 to 0.3 eV": 0.18, "0 to 1.5 eV": 0.14}, "shares_at_the_fermi_level_percent": {"Ir 5d": 59, "O 2p": 33, "Cu 3d": 3, "Zn 3d": 1, "the rest": 4}, "states_at_the_fermi_level_per_eV_per_atom_of_its_element": {"Cu 3d": 0.018, "Zn 3d": 0.005, "Ir 5d": 0.39, "O 2p": 0.054}}, "structure": {"cell": {"a": 5.703, "b": 6.11, "c": 8.917}, "sites": [["Cu", "4c", 0.25, 0.25, 0.25], ["Zn", "4e", 0, 0.25, 0.6589], ["Ir", "4a", 0, 0, 0], ["O", "8h", 0, 0.0292, 0.2258], ["O", "8i", 0.2234, 0.25, 0.9759]], "relaxed_in": "r²SCAN+U (U = 3 eV on Cu)", "starting_structure": "a calculated one from the Alexandria database"}, "ground_state": {"method": "r²SCAN+U", "program": "our DFT code", "energy_above_hull_meV_per_atom": 77, "magnetic_order": "antiferromagnetic", "kind_of_order_is_decided_in_this_method": false}, "notes_on_the_results": {"notes": ["Within 1.5 eV of the Fermi level the density of states, per eV and atom and averaged over about 0.1 eV, is highest (0.77) at −0.40 eV. It stays above half of that from −1.23 to −0.18 eV. Unaveraged, it is under 0.002, as in a gap or a very light band, from about +0.72 to +1.23 eV.", "The remaining notes are on the crystal's structure and ground state.", "The magnetic order is undecided, since the lowest states are too close to rank with confidence.", "The electrons with a U may settle in several states, and this is the lowest that a search found in this cell.", "The crystal comes out as a metal with its U, which suits insulators: a U favours moments, and an order of charges or orbitals that would open a gap can be missed."]}, "run_times": {"this_property": ["Our DFT code, r²SCAN+U single point with density of states (28 atoms, 7×7×7 k-mesh, 13×13×13 k-mesh for the density of states, spin-polarised): 11 min on 16 vCPUs (AMD EPYC)."]}}